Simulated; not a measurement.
{"formula": "CaSc3Au4", "space_group": "R-3m", "property": "electric field gradients and quadrupole couplings", "method": {"name": "r²SCAN", "program": "dft", "known_error": "These runs use's own PAW data, which differ from the ground state's."}, "notes": ["The gradients are for atoms at rest. Vzz is the tensor's principal value of largest size. A coupling is the size of eQVzz/h, for the isotope's tabulated quadrupole moment Q (Stone, IAEA, INDC(NDS)-0833, 2021). A site's number counts its element's sites in the structure's order.", "Spin–orbit coupling is left out, which can move the gradients at and beside Au. In our tests it moved some heavy elements' by next to nothing, and Bi's in Bi₂Se₃ by over half."], "caution": "Some of these results are doubtful; see the notes after them.", "structure": {"cell": {"a": 4.818, "c": 24.237}, "sites": [["Ca", "3a", 0, 0, 0], ["Sc", "3b", 0, 0, 0.5], ["Sc", "6c", 0, 0, 0.2495], ["Au", "6c", 0, 0, 0.1321], ["Au", "6c", 0, 0, 0.3844]], "relaxed_in": "r²SCAN", "starting_structure": "a calculated one from the Alexandria database"}, "values": {"sites": {"Ca": {"Vzz_1e21_V_per_m2": -0.37, "asymmetry": 0.0, "isotope": "43Ca", "quadrupole_coupling_size_MHz": 0.367, "highest_NQR_line_MHz": 0.079}, "Sc1": {"Vzz_1e21_V_per_m2": 0.01}, "Sc2": {"Vzz_1e21_V_per_m2": 0.44, "asymmetry": 0.0, "isotope": "45Sc", "quadrupole_coupling_size_MHz": 2.33, "highest_NQR_line_MHz": 0.5}, "Au1": {"Vzz_1e21_V_per_m2": 3.13, "asymmetry": 0.0, "Vzz_axis": "along c (towards a neighbouring Sc)", "isotope": "197Au", "quadrupole_coupling_size_MHz": 41.4, "highest_NQR_line_MHz": 20.7}, "Au2": {"Vzz_1e21_V_per_m2": -4.84, "asymmetry": 0.0, "Vzz_axis": "along c (towards a neighbouring Sc)", "isotope": "197Au", "quadrupole_coupling_size_MHz": 64.0, "highest_NQR_line_MHz": 32.0}}}, "ground_state": {"method": "r²SCAN", "program": "dft", "energy_above_hull_meV_per_atom": 35, "magnetic_order": "none"}, "notes_on_the_results": {"notes": ["By Löwdin's projections in the DFT code, Au1's d orbitals hold 9.61 electrons, and dxy + dx²−y² − (dxz + dyz)/2 − dz² is 0.00, with z along the axis of Vzz; Au2's d orbitals hold 9.62 electrons, and dxy + dx²−y² − (dxz + dyz)/2 − dz² is 0.00, with z along the axis of Vzz. These counts move charge from anions to cations, so they compare only between sites with like neighbours, and to about 0.03 electron. A positive imbalance makes Vzz more positive, but uneven p orbitals, which aren't counted, often outweigh it.", "The gradient at Au1 and Au2 is less sure than the known error says. Those of linear gold(I) were 11 to 38% too small, and those of square-planar gold(III) up to 1.9 mm/s off, most of all where the measured one is near zero.", "At Ca, Sc1 and Sc2, a coarser mesh of k-points may change the gradient by up to a quarter, or by 0.04 × 10²¹ V/m² where it is small.", "At Sc1 the asymmetry comes out as 0.00, and 45Sc's coupling and highest NQR line as 0.03 and 0.007 MHz. Only Vzz is given as a value, and it shows only that the gradient is near zero, since in a metal so small a one may be mostly the k-mesh's noise."]}, "run_times": {"this_property": ["r²SCAN single point with electric field gradients (8 atoms, 2,916 k-points): 2.1 min on 4 vCPUs (Intel Xeon).", "r²SCAN single point with electric field gradients on a coarser k-mesh as a check (8 atoms, 1,323 k-points): 72 s on 4 vCPUs (Intel Xeon).", "r²SCAN single point (8 atoms, 500 k-points): 16 s on 4 vCPUs (AMD EPYC).", "Together these used 14 vCPU-minutes."]}}